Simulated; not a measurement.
{"formula": "Tl3W2Cl9", "space_group": "P6_3/mmc", "property": "band gap and magnetic moments under pressure", "method": {"name": "r²SCAN+U+rVV10 (U = 3 eV on W), from cells of slightly less and more volume with the shape and atoms relaxed, at 0 K", "program": "dft", "known_error": "In our tests of r²SCAN on nine mostly stiff crystals without moments, the gap's dE/d ln V was on average 1.0 eV from the measured one and its dE/dP 7 meV per GPa, though a soft crystal's error per GPa can be many times that, and those tests say nothing of a magnet's slopes."}, "notes": ["The slopes leave out spin–orbit coupling, which can change them.", "The remaining notes are on the crystal's structure and ground state.", "The magnetic orders were compared without spin–orbit coupling, which is strong on W, and can change which is lowest.", "r²SCAN+U+rVV10 can choose the wrong magnetic order, or give one to a crystal that really has none."], "caution": "Some of these results are doubtful; see the notes after them.", "values": {"gap_slope_with_pressure_meV_per_GPa": -83.0, "gap_slope_with_log_volume_eV": 1.85, "least_direct_gap_slope_with_log_volume_eV": -0.12, "log_moment_slope_with_log_volume": 0.25, "hydrostatic_bulk_modulus_GPa": 22.3}, "structure": {"cell": {"a": 6.965, "c": 17.376}, "sites": [["Tl", "2b", 0, 0, 0.25], ["Tl", "4f", "1/3", "2/3", 0.0618], ["W", "4f", "1/3", "2/3", 0.6645], ["Cl", "6h", 0.4985, 0.997, 0.25], ["Cl", "12k", 0.1688, 0.3376, 0.5863]], "relaxed_in": "r²SCAN+U+rVV10 (U = 3 eV on W)", "starting_structure": "a calculated one from the Materials Cloud three-dimensional crystals database, as copied in the data set Massive Atomic Diversity"}, "ground_state": {"method": "r²SCAN+U+rVV10", "program": "dft", "energy_above_hull_meV_per_atom": 0, "band_gap_eV": 3.42, "band_gap_with_spin_orbit_eV": 3.07, "magnetic_order": "antiferromagnetic"}, "notes_on_the_results": {"notes": ["With 2% less and more volume (steps of 0.02 in ln V), and the shape and atoms relaxed, in the same magnetic order, the pressure changes by +0.48 and −0.41 GPa, which is a bulk modulus of 22.3 GPa. Each 1% of volume changes a by 0.30% and c by 0.40%.", "The r²SCAN+U+rVV10 gap changes by −39 meV when squeezed and by +36 meV when stretched, so dE/d ln V is 1.85 eV and dE/dP is −83.0 meV per GPa.", "The least direct gap changes by +2 meV when squeezed and by −3 meV when stretched, so its dE/d ln V is −0.12 eV and its dE/dP is 5.2 meV per GPa.", "The integral of the spin density's size, which is 0.43 μB per atom, changes by −0.52% when squeezed and by +0.50% when stretched, so d ln m/d ln V is 0.25.", "A slope of under 1 eV in the volume is within the method's error, so even its sign is unsure.", "The remaining notes are on the crystal's structure and ground state.", "The crystal's relaxation began in space group P6_3/m with 28 atoms in the primitive cell, and ended within 0.03 Å of the higher symmetry of space group P6_3/mmc.", "The lowest calculated mixture of competing phases rests on the fitted energy of W, with which that metal's compounds are usually off by 0.1 eV for each of its atoms, and seldom by over 0.3. Alloys and other metal-rich compounds of W are left out in r²SCAN+U+rVV10, and one of them might lower the mixture.", "A U works against bonds between atoms of Mo or W, and favours moments in their place. In this crystal, atoms of Mo or W have moments, and their polyhedra share edges or faces. Not all such neighbours really bond. But if these do, their moments, their couplings and the gap may be false, and a form with shorter bonds may be more stable.", "The ground state's band edges weren't searched for again with spin–orbit coupling, so its gap with that may be too wide.", "The gap in r²SCAN+U+rVV10 may be too narrow, but a U on Mo or W can also open a gap in a crystal that is really a metal."]}, "run_times": {"this_property": ["r²SCAN+U+rVV10 relaxation in a fixed cell, 7 runs (56 atoms, 36 k-points, spin-polarised): from 81 s (1 step) to 4.7 min (5 steps) on 16 vCPUs (Intel Xeon), summing to 22 min.", "r²SCAN+U+rVV10 single point with band energies, 3 runs (56 atoms, 36 k-points, spin-polarised): from 60 s (bands at 19 k-points) to 3.0 min (bands at 21 k-points) on 16 vCPUs, summing to 5.5 min.", "Together these used 7.3 vCPU-hours."]}}